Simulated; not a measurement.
{"formula": "MgNi4B", "space_group": "P6/mmm", "property": "optical response and colour of a metal", "method": {"name": "r²SCAN", "program": "dft", "known_error": "In our tests on 21 metals, its reflectance near 633 nm missed the measured one by 4 percentage points in the median, but by 19 to 28 in copper, TiN and AuAl₂, and in an earlier test by 38 in VN."}, "notes": ["The spectrum is that of independent particles, without local fields or spin–orbit coupling. The free electrons' damping isn't calculated, but taken as 0.1 eV. The transitions between bands are smeared by 0.1 eV, and their lifetimes, which would smooth peaks and dips, are left out.", "A reflectance is a flat surface's at normal incidence, and the colour is that of its mirror reflection in daylight. They and ε are means over polarisations. The film is free-standing and has that mean ε, and the sunlight is AM1.5G. The sphere is far smaller than the wavelength, and a value for a range is a mean over photon energy.", "The lowest plasmon is taken as the first energy at which ε₁ rises through zero with an ε₂ under 2, or under 5 if that zero is sharp. The strongest peak of energy loss can lie far higher. Over 8 eV ε₁ often grazes zero, so the plasmon can be many eV wide, and another zero could have counted. Its energy hasn't been tested against measurement."], "structure": {"cell": {"a": 4.82, "c": 6.774}, "sites": [["Mg", "1a", 0, 0, 0], ["Mg", "1b", 0, 0, 0.5], ["Ni", "2c", "1/3", "2/3", 0], ["Ni", "6i", 0.5, 0, 0.2935], ["B", "2d", "1/3", "2/3", 0.5]], "relaxed_in": "r²SCAN", "starting_structure": "a calculated one from the Alexandria database"}, "values": {"unscreened_plasma_energy_of_free_electrons_eV": 3.89, "least_unscreened_plasma_energy_over_polarisations_eV": 3.64, "polarisation_of_plasmon_and_onset": "none, as they are those of the mean ε", "lowest_plasmon_eV": 12.93, "interband_onset_eV": null, "reflectance_percent": {"450 nm": 55, "550 nm": 61, "633 nm": 62, "650 nm": 62}, "permittivity_at_633_nm": {"ε1": -7.8, "ε2": 19}, "interband_ε2": {"0.5 eV": 89, "0.75 eV": 49, "1 eV": 46, "1.25 eV": 30, "1.5 eV": 22, "2 eV": 18, "3 eV": 9.6, "5 eV": 6.1}, "plasmonic_quality_−ε1/ε2_at_633_nm": 0.42, "colour_CIELAB": {"L*": 82, "a*": -1, "b*": 5, "C*": 5}, "sunlight_absorbed_by_an_opaque_piece_percent": 36, "daylight_through_a_10_nm_film_percent": 27, "width_of_hyperbolic_range_eV": 0.0, "absorption_of_a_small_sphere_in_water_um2_per_um3": {"400 to 700 nm": 19, "700 to 1350 nm": 5.1}, "mean_interband_ε2_from_800_to_2500_nm": 43}, "ground_state": {"method": "r²SCAN", "program": "dft", "energy_above_hull_meV_per_atom": 100, "magnetic_order": "none"}, "notes_on_the_results": {"notes": ["The free electrons' plasma energy is 3.89 eV (4.0 across c and 3.6 along c). With the transitions between bands, the lowest plasmon lies at 12.93 eV, where the mean ε₁ rises through zero and ε₂, with the free electrons' part, is 1.7.", "The mean ε₂ of the transitions between bands is already over 1 at 0.3 eV, the lowest energy that is looked at, so no onset is given. A clear window, in which it stays under 1 just above the plasmon, is looked for only where the plasmon lies under 5 eV.", "At 633 nm, by axis, ε is −3.1 + 19i across c and −17 + 18i along c. Depending on the polarisation, it reflects 56% across c and 74% along c, a contrast of 17 points by the unrounded values.", "The absorption of a small sphere of it in water has no strong, clear peak between 0.5 and 5 eV, but rises to 72 μm² per μm³ by 5 eV. The sphere's plasmon needs ε₁ near −3.5 and a small ε₂.", "From 5.39 eV to 5.79 eV, ε₁ is negative for one polarisation and positive for another, and that is the widest of several such stretches. But to count as hyperbolic it has to be larger in size than ε₂ in both, and no such range is 0.05 eV wide. Within that stretch it comes nearest at 5.56 eV, where ε is 0.34 + 5.4i across c and −1.7 + 6.0i along c."]}, "run_times": {"this_property": ["r²SCAN single point with independent-particle optics (12 atoms, 567 k-points, 172 bands, k·p interpolation between the k-points): 2.1 min on 4 vCPUs (Intel Xeon)."]}}